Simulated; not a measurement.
{"formula": "Mg6NiPd5", "space_group": "Cmmm", "property": "electric field gradients and quadrupole couplings", "method": {"name": "r²SCAN", "program": "our DFT code", "known_error": "In our tests on 74 crystals, 83 quadrupole couplings of various elements lay typically 10% from the measured ones, and within 25% four times in five, though small ones can be far off."}, "notes": ["The gradients are for atoms at rest. Vzz is the tensor's principal value of largest size. A coupling is the size of eQVzz/h, for the isotope's tabulated quadrupole moment Q (Stone, IAEA, INDC(NDS)-0833, 2021). A site's number counts its element's sites in the structure's order.", "The gradient at Ni is less sure than the known error says. In our repeats of gradients over 0.3 × 10²¹ V/m² that passed our other checks, our DFT code's and VASP's sizes differed by over a quarter at 17 of 48 sites of Ni and 12 of 44 of Ir, against 4% of all others."], "caution": "Some of these results are doubtful; see the notes after them.", "values": {"sites": {"Mg1": {"Vzz_1e21_V_per_m2": -0.39, "asymmetry": 0.46, "Vzz_axis": "along c", "isotope": "25Mg", "quadrupole_coupling_size_MHz": 1.86, "highest_NQR_line_MHz": 0.538}, "Mg2": {"Vzz_1e21_V_per_m2": -0.43, "asymmetry": 0.21, "Vzz_axis": "along c", "isotope": "25Mg", "quadrupole_coupling_size_MHz": 2.06, "highest_NQR_line_MHz": 0.612}, "Ni": {"Vzz_1e21_V_per_m2": 0.34, "asymmetry": 0.31, "isotope": "61Ni", "quadrupole_coupling_size_MHz": 1.32, "highest_NQR_line_MHz": 0.673}, "Pd1": {"Vzz_1e21_V_per_m2": 2.78, "asymmetry": 0.12, "isotope": "105Pd", "quadrupole_coupling_size_MHz": 44.3, "highest_NQR_line_MHz": 13.2}, "Pd2": {"Vzz_1e21_V_per_m2": 2.67, "asymmetry": 0.04, "isotope": "105Pd", "quadrupole_coupling_size_MHz": 42.6, "highest_NQR_line_MHz": 12.8}, "Pd3": {"Vzz_1e21_V_per_m2": 3.5, "asymmetry": 0.06, "isotope": "105Pd", "quadrupole_coupling_size_MHz": 55.9, "highest_NQR_line_MHz": 16.8}}}, "structure": {"cell": {"a": 4.293, "b": 12.883, "c": 6.671}, "sites": [["Mg", "4k", 0, 0, 0.2463], ["Mg", "8n", 0, 0.3349, 0.2472], ["Ni", "2b", 0.5, 0, 0], ["Pd", "2c", 0.5, 0, 0.5], ["Pd", "4i", 0, 0.1646, 0], ["Pd", "4j", 0, 0.1672, 0.5]], "relaxed_in": "r²SCAN", "starting_structure": "a calculated one from the Alexandria database"}, "ground_state": {"method": "r²SCAN", "program": "our DFT code", "energy_above_hull_meV_per_atom": 17, "magnetic_order": "none"}, "notes_on_the_results": {"notes": ["The gradient at Pd1, Pd2 and Pd3 is what is left of large parts that cancel. In our repeats of gradients over 0.3 × 10²¹ V/m² that passed our other checks, our DFT code's and VASP's sizes differed by over a quarter at 3 of 36 sites of Pd and 12 of 55 of Pt.", "At Ni, Pd1, Pd2 and Pd3, a coarser mesh of k-points may change the gradient by up to a quarter, or by 0.04 × 10²¹ V/m² where it is small."]}, "run_times": {"this_property": ["Our DFT code, r²SCAN single point with electric field gradients (12 atoms, 1,050 k-points): 21 s on 16 vCPUs (AMD EPYC).", "Our DFT code, r²SCAN single point with electric field gradients (12 atoms, 480 k-points): 31 s on 4 vCPUs (AMD EPYC).", "Together these used 7.7 vCPU-minutes."]}}